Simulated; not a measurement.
{"formula": "In2Cr3O8", "space_group": "C2/m", "property": "band gap", "method": {"name": "HSE06, without phonons or spin–orbit coupling", "program": "dft", "known_error": "In our tests on 44 magnetic insulators of 3d metals, HSE06 missed the measured gap, mostly an edge of absorption, by 0.7 eV on average, and was usually too wide."}, "notes": ["Those differ slightly, which adds to the error of any difference between the runs, and can by itself fail a check.", "Whether the gap is direct is judged in the zone of the magnetic cell, which is twice as large as the crystal's primitive cell and folds its bands.", "HSE06 can hold up moments and open a false gap in a compound that is really a metal, as many with one d electron or a mixed valence are.", "HSE06 with spin–orbit coupling isn't set up here for magnets.", "Spin–orbit coupling, which is left out, may change this gap.", "The remaining notes are on the crystal's structure and ground state.", "r²SCAN+U can choose the wrong magnetic order, or give one to a crystal that really has none."], "caution": "The crystal's structure or ground state is in some doubt; see the notes after the results.", "values": {"band_gap_eV": 0.69, "gap_type": "indirect", "least_direct_gap_eV": 0.87, "band_gap_with_spin_orbit_eV": null, "sizes_of_the_largest_moments_within_atomic_spheres_μB": {"Cr": 2.44, "O": 0.12}}, "structure": {"cell": {"a": 10.595, "b": 5.896, "c": 4.946, "beta": 110.06}, "sites": [["In", "4i", 0.2767, 0, 0.8383], ["Cr", "2a", 0, 0, 0], ["Cr", "4h", 0, 0.2578, 0.5], ["O", "4i", 0.1049, 0, 0.4177], ["O", "4i", 0.3988, 0, 0.5769], ["O", "8j", 0.1164, 0.2244, 0.9008]], "relaxed_in": "r²SCAN+U (U = 1 eV on Cr)", "starting_structure": "a calculated one from the Alexandria database"}, "ground_state": {"method": "r²SCAN+U", "program": "dft", "energy_above_hull_meV_per_atom": 25, "band_gap_eV": 0.0, "magnetic_order": "antiferromagnetic", "kind_of_order_is_decided_in_this_method": false}, "notes_on_the_results": {"notes": ["The structure was relaxed as a metal's, since r²SCAN+U leaves it no gap.", "The remaining notes are on the crystal's structure and ground state.", "The magnetic order is undecided, since the lowest states are too close to rank with confidence.", "The crystal comes out as a metal with its U, which suits insulators: a U favours moments, and an order of charges or orbitals that would open a gap can be missed."]}, "run_times": {"this_property": ["HSE06 single point with band energies, 2 runs (26 atoms, 60 k-points, spin-polarised): 2.1 min (bands at 5 k-points) and 2.5 min (bands at 8 k-points) on 16 vCPUs (AMD EPYC).", "PBEsol+U single point, 6 runs (26 atoms, 12 k-points, spin-polarised): 9 to 25 s each on 4 vCPUs (AMD EPYC), summing to 90 s.", "PBEsol+U search for the lowest filling of the orbitals (26 atoms, 12 k-points, spin-polarised, light settings): 67 s on 4 vCPUs (AMD EPYC).", "HSE06 single point with band energies (26 atoms, 60 k-points, bands at 8 k-points, spin-polarised): 9.5 min on 32 vCPUs (AMD EPYC).", "Together these used 6.5 vCPU-hours."]}}